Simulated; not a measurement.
{"formula": "La2CoPdC", "space_group": "P4/mmm", "property": "magnetic moments under pressure", "method": {"name": "r²SCAN, from cells of slightly less and more volume with the shape and atoms relaxed, at 0 K", "program": "dft", "known_error": "In our tests of r²SCAN on three strongly magnetic metals, the net moment's fall with pressure was within 12% of the measured one in two of them, but three times too small in YFe₂, and in 29 crystals whose d ln m/d ln V was 1 or more, another meta-GGA found no magnetic order in half, and typically differed by a factor of two in the rest."}, "notes": ["The remaining notes are on the crystal's structure and ground state.", "r²SCAN puts the magnetic metals Cr, Fe and Co too low in energy beside many of their compounds, so one that has been made can seem unstable, most of all where that element is among its competing phases.", "r²SCAN can give a metal moments that are too large, or that the real one lacks, and can choose the wrong order."], "values": {"log_moment_slope_with_log_volume": 2.69, "hydrostatic_bulk_modulus_GPa": 92.2}, "structure": {"cell": {"a": 5.321, "c": 3.63}, "sites": [["La", "2e", 0, 0.5, 0.5], ["Co", "1a", 0, 0, 0], ["Pd", "1c", 0.5, 0.5, 0], ["C", "1b", 0, 0, 0.5]], "relaxed_in": "r²SCAN", "starting_structure": "a calculated one from the Alexandria database"}, "ground_state": {"method": "r²SCAN", "program": "dft", "energy_above_hull_meV_per_atom": 39, "magnetic_order": "antiferromagnetic"}, "notes_on_the_results": {"notes": ["With 2% less and more volume (steps of 0.02 in ln V), and the shape and atoms relaxed, in the same magnetic order, the pressure changes by +1.92 and −1.77 GPa, which is a bulk modulus of 92.2 GPa. Each 1% of volume changes a by 0.36% and c by 0.28%.", "The integral of the spin density's size, which is 0.32 μB per atom, changes by −5.55% when squeezed and by +5.20% when stretched, so d ln m/d ln V is 2.69."]}, "run_times": {"this_property": ["r²SCAN relaxation in a fixed cell, 5 runs (10 atoms, 490 k-points, spin-polarised, 1 step): 11 to 18 s each on 16 vCPUs (AMD EPYC), summing to 67 s."]}}